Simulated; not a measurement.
{"formula": "Co7Pd", "space_group": "Fm-3m", "property": "orbital make-up of the electronic states", "method": {"name": "r²SCAN, with Löwdin's projections of the states", "program": "our DFT code", "known_error": "In our tests on 61 crystals, our DFT code and VASP agreed within 0.05 eV on a centre and 1 point on a share nine times in ten, but another choice of orbitals often changes a share by 10 to 60% of itself, and typically moves a centre by 0.1 eV, or by 0.3 for an early metal's d and 0.7 for a metal's p."}, "notes": ["Our DFT code projects the states on free atoms' orbitals, made orthogonal by Löwdin's method, and our own script averages over energy, so counts and shares are approximate.", "A shell's centre is the mean energy of the middle 80% of its filled states, over all its element's atoms, and its marks are the means around their 10% and 90% points. Its count includes its share of the bonds, so a formally empty shell has one too.", "Energies are from the Fermi level, and states are counted down to −12 eV. A shell may have gaps between its marks, so its centre is a mean and needn't be a level. Weight in a distant band can pull a mark far out, and the centre too.", "Densities of states are of both spins, and are converged to about 5%, except beside narrow peaks and in dips. Those at the Fermi level are averaged over about 0.1 eV, so beside a steep edge they take in its tail.", "The rest of the states lies in shells that aren't named, such as most elements' outer s, or in no orbital, as between the atoms. Most metals' empty p shells aren't projected on, so their neighbours' counts and shares take in part of that weight.", "The remaining notes are on the crystal's structure and ground state.", "r²SCAN puts the magnetic metals Cr, Fe and Co too low in energy beside many of their compounds, so one that has been made can seem unstable, most of all where that element is among its competing phases.", "r²SCAN can give a metal moments that are too large, or that the real one lacks, and can choose the wrong order."], "structure": {"cell": {"a": 7.157}, "sites": [["Pd", "4a", 0, 0, 0], ["Co", "4b", 0.5, 0.5, 0.5], ["Co", "24d", 0, 0.25, 0.25]], "relaxed_in": "r²SCAN", "starting_structure": "a guess, made by putting other elements into a known structure and scaling its cell"}, "values": {"filled_shells": {"Pd 4d": {"electrons_per_atom": 9.3, "centre_eV": -4.25, "lower_mark_eV": -6.0, "upper_mark_eV": -1.6}, "Co 3d": {"electrons_per_atom": 7.7, "centre_eV": -2.93, "lower_mark_eV": -5.1, "upper_mark_eV": -1.0}}, "states_at_the_fermi_level_per_eV_per_atom": 0.78, "mean_states_per_eV_per_atom_in_ranges_from_the_fermi_level": {"−1.5 to 0 eV": 0.88, "−0.3 to 0 eV": 0.7, "0 to 0.3 eV": 0.93, "0 to 1.5 eV": 1.18}, "shares_at_the_fermi_level_percent": {"Co 3d": 83, "Pd 4d": 4, "the rest": 13}, "states_at_the_fermi_level_per_eV_per_atom_of_its_element": {"Pd 4d": 0.24, "Co 3d": 0.74}}, "ground_state": {"method": "r²SCAN", "program": "our DFT code", "energy_above_hull_meV_per_atom": 62, "magnetic_order": "ferromagnetic"}, "notes_on_the_results": {"notes": ["Within 1.5 eV of the Fermi level the density of states, per eV and atom and averaged over about 0.1 eV, is highest (1.64) at the lower end of that range. Within 1.5 eV of the Fermi level it is lowest (0.60) at the upper end of that range."]}, "run_times": {"this_property": ["Our DFT code, r²SCAN single point with density of states (8 atoms, 9×9×9 k-mesh, 16×16×16 k-mesh for the density of states, spin-polarised): 21 s on 16 vCPUs (AMD EPYC)."]}}